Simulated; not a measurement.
{"formula": "Ca2SBr2", "space_group": "R-3m", "property": "spin–orbit splittings at the band edges", "method": {"name": "r²SCAN with spin–orbit coupling", "program": "dft", "known_error": "In our tests on 11 semiconductors with no atom heavier than tellurium, r²SCAN's split-off energies were typically 5% under the measured ones (in Carrier and Wei, arXiv:cond-mat/0403409), while its gaps are usually too narrow, and its spin splittings have had only one test against measurement (Sakano et al., arXiv:1205.3005)."}, "notes": ["The bands, and so the gap, were made self-consistent with spin–orbit coupling, with no atom moved.", "The crystal has an inversion, which with time reversal keeps every level twofold, so no band's spins are split.", "Coordinates of k are in the reciprocal axes of the conventional cell.", "The remaining notes are on the crystal's structure and ground state.", "The gap in r²SCAN+rVV10 is typically 20 to 30% too narrow, by our tests."], "structure": {"cell": {"a": 4.105, "c": 28.835}, "sites": [["Ca", "6c", 0, 0, 0.3895], ["S", "3a", 0, 0, 0], ["Br", "6c", 0, 0, 0.2213]], "relaxed_in": "r²SCAN+rVV10", "starting_structure": "a calculated one from the Alexandria database"}, "values": {"r²SCAN_gap_without_the_coupling_eV": 3.9, "r²SCAN_gap_with_the_coupling_eV": 3.83, "valence_top_at": "Γ", "conduction_bottom_at": "near k = (0, 0.5, 0.83)", "valence_split_off_energy_eV": 0.25, "valence_spin_splitting_meV": 0, "valence_spin_splitting_coefficient_α_eV_Å": 0, "conduction_spin_splitting_meV": 0, "conduction_spin_splitting_coefficient_α_eV_Å": 0}, "ground_state": {"method": "r²SCAN+rVV10", "program": "dft", "energy_above_hull_meV_per_atom": 9, "magnetic_order": "none"}, "notes_on_the_results": {"notes": ["Without the coupling, the valence edge at Γ has three levels within 116 meV. With it, the second pair of levels there lies 107 meV lower than the first, and the third 315 meV lower. That fits one threefold level which the crystal field has split, with a split-off energy of 246 meV, though the levels' orbitals weren't examined.", "Without the coupling, the conduction edge isn't a threefold level that lies clear of the other bands, so it gets no split-off energy."]}, "run_times": {"this_property": ["r²SCAN single point, 2 runs (5 atoms): 3 s (100 k-points) and 4 s (338 k-points) on 4 vCPUs (AMD EPYC).", "r²SCAN single point with band energies, 3 runs (5 atoms, 100 k-points): from 4 s (bands at 11 k-points) to 6 s (bands at 25 k-points) on 4 vCPUs, summing to 15 s.", "r²SCAN+SOC single point with band energies (5 atoms, 100 k-points, with a search for the band edges over many further k-points): 10 s on 16 vCPUs (Intel Xeon).", "Together these used 4.1 vCPU-minutes."]}}